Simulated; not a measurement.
{"formula": "TiBrCl2", "space_group": "Amm2", "property": "electric field gradients and quadrupole couplings", "method": {"name": "r²SCAN+U+rVV10 (U = 1.4 eV on Ti)", "program": "dft", "known_error": "In our tests on 74 crystals, none a known magnet or with a U, 83 quadrupole couplings lay typically 10% from the measured ones, but small ones can be far off, and in four salts with nearly degenerate d orbitals Fe's Mössbauer splittings were mostly 1.6 to 3 times too large."}, "notes": ["The gradients are for atoms at rest. Vzz is the tensor's principal value of largest size. A coupling is the size of eQVzz/h, for the isotope's tabulated quadrupole moment Q (Stone, IAEA, INDC(NDS)-0833, 2021). A site's number counts its element's sites in the structure's order.", "The gradients are those of the magnetic state, whose order, uneven filling of the orbitals or slight distortion can give a site a gradient or an asymmetry that the structure's symmetry forbids. Where it makes a site's atoms differ, the largest is given. An NQR line leaves out the hyperfine field of that order, which would split it.", "The remaining notes are on the crystal's structure and ground state.", "In our tests on five chlorides and bromides, the gap in r²SCAN with a U was up to 1.5 eV too narrow.", "r²SCAN+U+rVV10 can choose the wrong magnetic order, or give one to a crystal that really has none.", "A U can give moments to a compound with one d electron that really has none, as it does the metal SrVO₃, and VO₂, whose ions really pair."], "caution": "The crystal's structure or ground state is in some doubt; see the notes after the results.", "values": {"sites": {"Ti": {"Vzz_1e21_V_per_m2": -9.56, "asymmetry": 0.05, "isotope": "49Ti", "quadrupole_coupling_size_MHz": 57.1, "highest_NQR_line_MHz": 12.2}, "Br": {"Vzz_1e21_V_per_m2": -15.8, "asymmetry": 0.52, "isotope": "79Br", "quadrupole_coupling_size_MHz": 118, "highest_NQR_line_MHz": 61.7}, "Cl1": {"Vzz_1e21_V_per_m2": -6.79, "asymmetry": 0.18, "Vzz_axis": "along b", "isotope": "35Cl", "quadrupole_coupling_size_MHz": 13.4, "highest_NQR_line_MHz": 6.74}, "Cl2": {"Vzz_1e21_V_per_m2": -7.04, "asymmetry": 0.29, "Vzz_axis": "along b", "isotope": "35Cl", "quadrupole_coupling_size_MHz": 13.9, "highest_NQR_line_MHz": 7.05}, "Cl3": {"Vzz_1e21_V_per_m2": -7.05, "asymmetry": 0.27, "Vzz_axis": "at 89° to its shortest bond (to Ti)", "isotope": "35Cl", "quadrupole_coupling_size_MHz": 13.9, "highest_NQR_line_MHz": 7.04}}}, "structure": {"cell": {"a": 5.979, "b": 11.156, "c": 6.292}, "sites": [["Ti", "4c", 0.2531, 0, 0], ["Br", "4d", 0, 0.1608, 0.1679], ["Cl", "2a", 0, 0, 0.6976], ["Cl", "2b", 0.5, 0, 0.3057], ["Cl", "4e", 0.5, 0.1492, 0.8431]], "relaxed_in": "r²SCAN+U+rVV10 (U = 1.4 eV on Ti)", "starting_structure": "a calculated one from the Open Quantum Materials Database"}, "ground_state": {"method": "r²SCAN+U+rVV10", "program": "dft", "energy_above_hull_meV_per_atom": 31, "magnetic_order": "antiferromagnetic"}, "notes_on_the_results": {"notes": ["By Löwdin's projections, Cl1's p orbital along the axis of Vzz holds 1.88 electrons, and the two across it 1.77 each on average; Cl2's p orbital along the axis of Vzz holds 1.88 electrons, and the two across it 1.77 each on average; Cl3's p orbital along the axis of Vzz holds 1.88 electrons, and the two across it 1.77 each on average. These counts move charge from anions to cations, so they compare only between sites with like neighbours, and to about 0.03 electron. In our tests an imbalance of under 0.2 electron followed the gradient poorly.", "The remaining notes are on the crystal's structure and ground state.", "The electrons with a U may settle in several states, and this is the lowest that a search found in this cell."]}, "run_times": {"this_property": ["r²SCAN+U+rVV10 single point with electric field gradients (8 atoms, 200 k-points, spin-polarised): 30 s on 16 vCPUs (Intel Xeon).", "r²SCAN+U+rVV10 single point (8 atoms, 200 k-points, spin-polarised): 23 s on 16 vCPUs (AMD EPYC).", "Together these used 14 vCPU-minutes."]}}